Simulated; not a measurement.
{"formula": "YNiGaAl3", "space_group": "Cmcm", "property": "plasma frequency and Fermi velocity", "method": {"name": "r²SCAN", "program": "The DFT code and BoltzTraP2 26.3.1", "known_error": "In our tests on 28 metals, its plasma frequencies missed the measured ones by 13% in the median and were mostly too high, most of all in the magnets Fe and FeSn, at 1.7 and 2.6 times the measured."}, "notes": ["BoltzTraP2 interpolated the bands from 1224 irreducible k-points. The sums over the Fermi surface are at 300 K, without spin–orbit coupling. The plasma frequency is Drude's, unscreened. All electrons are taken to have one mean free path λ, which isn't calculated. Correlations that make electrons heavier are left out."], "values": {"plasma_frequency_eV": 4.32, "rms_fermi_velocity_1e5_m_per_s": 6.01, "resistivity_times_mean_free_path_1e-16_ohm_m2": 17.2, "lowest_plasma_frequency_eV": 2.92, "highest_plasma_frequency_eV": 5.17, "resistivity_times_mean_free_path_along_best_axis_1e-16_ohm_m2": 12.5, "resistivity_times_mean_free_path_along_worst_axis_1e-16_ohm_m2": 33.1}, "structure": {"cell": {"a": 4.041, "b": 15.302, "c": 6.587}, "sites": [["Y", "4c", 0, 0.3829, 0.25], ["Ni", "4c", 0, 0.7251, 0.25], ["Ga", "4c", 0, 0.5739, 0.25], ["Al", "4a", 0, 0, 0], ["Al", "8f", 0, 0.1898, 0.0528]], "relaxed_in": "r²SCAN", "starting_structure": "a calculated one from the Open Quantum Materials Database"}, "ground_state": {"method": "r²SCAN", "program": "dft", "energy_above_hull_meV_per_atom": 42, "magnetic_order": "none"}, "notes_on_the_results": {"notes": ["The plasma frequency is 5.17 eV along a, 4.54 along c and 2.92 along b, with a root mean square of 4.32. On their own k-mesh, these sums have 0.33 states per eV and atom at the Fermi level.", "The resistivity times λ is 12.5 × 10⁻¹⁶ Ω m² along a, 15.5 along c and 33.1 along b, with a harmonic mean of 17.2."]}, "run_times": {"this_property": ["r²SCAN single point with band energies, 7 runs (12 atoms, 240 k-points): from 9 s (bands at 80 k-points) to 24 s (bands at 1,224 k-points) on 16 vCPUs (AMD EPYC), summing to 94 s.", "BoltzTraP2, band interpolation and Boltzmann transport, 4 runs (12 atoms, 7 bands): from 6 s (80 irreducible k-points) to 16 s (1,224 irreducible k-points) on 4 vCPUs (AMD EPYC), summing to 36 s.", "Together these used 27 vCPU-minutes."]}}